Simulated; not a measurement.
{"formula": "La4Ga2O", "space_group": "I4/mmm", "property": "plasma frequency and Fermi velocity", "method": {"name": "r²SCAN", "program": "The DFT code and BoltzTraP2 26.3.1", "known_error": "In our tests on 28 metals, its plasma frequencies missed the measured ones by 13% in the median and were mostly too high, most of all in the magnets Fe and FeSn, at 1.7 and 2.6 times the measured."}, "notes": ["BoltzTraP2 interpolated the bands from 1826 irreducible k-points. The sums over the Fermi surface are at 300 K, without spin–orbit coupling. The plasma frequency is Drude's, unscreened. All electrons are taken to have one mean free path λ, which isn't calculated. Correlations that make electrons heavier are left out."], "structure": {"cell": {"a": 4.863, "c": 16.47}, "sites": [["La", "4c", 0, 0.5, 0], ["La", "4e", 0, 0, 0.1803], ["Ga", "4e", 0, 0, 0.366], ["O", "2a", 0, 0, 0]], "relaxed_in": "r²SCAN", "starting_structure": "a calculated one from the Alexandria database"}, "values": {"plasma_frequency_eV": 2.3, "rms_fermi_velocity_1e5_m_per_s": 3.09, "resistivity_times_mean_free_path_1e-16_ohm_m2": 30.5, "lowest_plasma_frequency_eV": 2.12, "highest_plasma_frequency_eV": 2.62, "resistivity_times_mean_free_path_along_best_axis_1e-16_ohm_m2": 24.4, "resistivity_times_mean_free_path_along_worst_axis_1e-16_ohm_m2": 34.9}, "ground_state": {"method": "r²SCAN", "program": "dft", "energy_above_hull_meV_per_atom": 71, "magnetic_order": "none"}, "notes_on_the_results": {"notes": ["The plasma frequency is 2.12 eV in the ab plane and 2.62 along c, with a root mean square of 2.30. On their own k-mesh, these sums have 0.59 states per eV and atom at the Fermi level.", "The resistivity times λ is 34.9 × 10⁻¹⁶ Ω m² in the ab plane and 24.4 along c, with a harmonic mean of 30.5."]}, "run_times": {"this_property": ["r²SCAN single point with band energies, 2 runs (7 atoms, 243 k-points): 17 s (bands at 46 k-points) and 22 s (bands at 108 k-points) on 4 vCPUs (AMD EPYC).", "r²SCAN single point with band energies, 7 runs (7 atoms, 243 k-points): from 11 s (bands at 264 k-points) to 35 s (bands at 1,826 k-points) on 16 vCPUs (AMD EPYC), summing to 2.2 min.", "BoltzTraP2, band interpolation and Boltzmann transport, 5 runs (7 atoms, 6 bands): from 4 s (46 irreducible k-points) to 28 s (1,826 irreducible k-points) on 4 vCPUs (AMD EPYC), summing to 48 s.", "Together these used 40 vCPU-minutes."]}}